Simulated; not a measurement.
{"formula": "NiMn2O6", "space_group": "P-31m", "property": "optical response and colour of a metal", "method": {"name": "r²SCAN+U (U = 2.4 eV on Ni and 1.7 eV on Mn)", "program": "dft", "known_error": "In our tests on 21 metals, its reflectance near 633 nm missed the measured one by 4 percentage points in the median, but by 19 to 28 in copper, TiN and AuAl₂, and in an earlier test by 38 in VN."}, "notes": ["The spectrum is that of independent particles, without local fields or spin–orbit coupling. The free electrons' damping isn't calculated, but taken as 0.1 eV. The transitions between bands are smeared by 0.1 eV, and their lifetimes, which would smooth peaks and dips, are left out.", "A reflectance is a flat surface's at normal incidence, and the colour is that of its mirror reflection in daylight. They and ε are means over polarisations. The film is free-standing and has that mean ε, and the sunlight is AM1.5G. The sphere is far smaller than the wavelength, and a value for a range is a mean over photon energy. The dip is the lowest clear local minimum from 390 to 750 nm, and its place is only rough.", "These are the figures of the magnetic order that is given, and can change much with that order. The plasma energy and colour can be far off if the moments are false.", "The remaining notes are on the crystal's structure and ground state.", "r²SCAN+U can choose the wrong magnetic order, or give one to a crystal that really has none."], "caution": "Some of these results are doubtful; see the notes after them.", "values": {"unscreened_plasma_energy_of_free_electrons_eV": null, "polarisation_of_plasmon_and_onset": "none, as they are those of the mean ε", "lowest_plasmon_eV": null, "interband_onset_eV": null, "reflectance_percent": {"450 nm": 25, "550 nm": 22, "633 nm": 17, "650 nm": 19}, "permittivity_at_633_nm": {"ε1": 4.7, "ε2": 1.8}, "dip_in_reflectance": {"wavelength_nm": 620, "reflectance_percent": 16}, "interband_ε2": {"0.5 eV": 13, "0.75 eV": 10, "1 eV": 16, "1.25 eV": 8.0, "1.5 eV": 3.7, "2 eV": 1.6, "3 eV": 4.4, "5 eV": 9.2}, "colour_CIELAB": {"L*": 53, "a*": -5, "b*": -7, "C*": 9}, "sunlight_absorbed_by_an_opaque_piece_percent": 71, "daylight_through_a_10_nm_film_percent": 73, "width_of_hyperbolic_range_eV": 0.0, "absorption_of_a_small_sphere_in_water_um2_per_um3": {"400 to 700 nm": 7.6, "700 to 1350 nm": 11}, "mean_interband_ε2_from_800_to_2500_nm": 10}, "structure": {"cell": {"a": 4.875, "c": 4.136}, "sites": [["Ni", "1a", 0, 0, 0], ["Mn", "2d", "1/3", "2/3", 0.5], ["O", "6k", 0.3525, 0, 0.257]], "relaxed_in": "r²SCAN+U (U = 2.4 eV on Ni and 1.7 eV on Mn)", "starting_structure": "a calculated one from the Open Quantum Materials Database"}, "ground_state": {"method": "r²SCAN+U", "program": "dft", "energy_above_hull_meV_per_atom": 139, "magnetic_order": "ferrimagnetic"}, "notes_on_the_results": {"notes": ["In this method it is a semimetal, whose few free carriers depend on how the Fermi level is smeared. Their plasma energy comes out about 1.4 eV (1.2 across c and 1.6 along c), which is too rough to count as a value, and the plasmon gets none either.", "Up to 8 eV, the mean ε₂ of the transitions between bands has local peaks of 16 at 1.0 eV and 10 at 5.3 eV. It is already over 1 at 0.3 eV, the lowest energy that is looked at, so no onset is given.", "At 633 nm, depending on the polarisation, it reflects 20% across c and 12% along c, a contrast of 8 points.", "Between 0.5 and 5 eV, a small sphere of it in water absorbs with its most prominent peak at 1.28 eV, where its cross-section for each volume is 14 μm² per μm³ and ε is 0.76 + 4.6i for the polarisation that absorbs most. By 5 eV that cross-section has risen further, to 44. The sphere's plasmon needs ε₁ near −3.5 and a small ε₂.", "From 6.09 eV to 7.14 eV, ε₁ is negative for one polarisation and positive for another, and that is the widest of several such stretches. But to count as hyperbolic it has to be larger in size than ε₂ in both, and no such range is 0.05 eV wide. Within that stretch it comes nearest at 6.28 eV, where ε is −1.3 + 4.4i across c and 0.82 + 2.8i along c.", "The remaining notes are on the crystal's structure and ground state.", "Another structure of this formula, one from the Materials Project in space group Cmce, lies 8 meV per atom below the crystal.", "The Ni and Mn ions lie on a symmetry axis and, by a rough count from the net moment, may have their d level partly filled, and no run started from a Jahn–Teller distortion that alternates from ion to ion. So r²SCAN+U could have missed a gap that needs such a distortion, or an order of the orbitals or charges.", "The crystal comes out as a metal with its U, which suits insulators: a U favours moments, and an order of charges or orbitals that would open a gap can be missed."]}, "run_times": {"this_property": ["r²SCAN+U single point with independent-particle optics (9 atoms, 1,200 k-points, 90 bands, k·p interpolation between the k-points, spin-polarised): 33 s on 16 vCPUs (AMD EPYC)."]}}